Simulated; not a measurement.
{"formula": "NbVO4", "space_group": "C2/c", "property": "magnetic ordering temperature, exchange couplings and magnons", "method": {"name": "r²SCAN+U (U = 1 eV on V) fit to collinear orders' energies, with a classical Monte Carlo", "program": "The DFT code and UppASD 6.0.2", "known_error": "On oxides and fluorides with a U it was mostly too low, and came within a quarter of the measured ordering temperature for 7 of 9 in our first test but only 1 of 11 in a second, where it gave 0.1 to 2 times the measured one, and it was far too high for a ferromagnetic iodide."}, "notes": ["These values belong to the calculated collinear order, which may well not be the real one, and another order would have others.", "The couplings are from the energies of collinear orders, with the relaxed crystal held. 19 runs were made, in cells of up to 24 atoms. The k-meshes have 40 to 75 points.", "The model leaves out anisotropy, which can hold a collinear order against a small gain.", "The Curie–Weiss temperature is much rougher than an ordering temperature, and can have the wrong sign where couplings compete.", "A coupling's neighbours are the number of such pairs that an atom of its first site has, on average.", "With the same couplings, quantum spins S would have mean-field and Curie–Weiss temperatures (S + 1)/S times as large as these classical ones.", "With a U the couplings and magnons may still be too strong. Classical spins order too low, which can hide that in the temperature.", "The remaining notes are on the crystal's structure and ground state.", "In our tests on oxides, the gap in r²SCAN with a U missed measured ones by 0.5 eV on average, and was about as often too wide as too narrow.", "r²SCAN+U can choose the wrong magnetic order, or give one to a crystal that really has none."], "caution": "Some of these results are doubtful; see the notes after them.", "structure": {"cell": {"a": 6.596, "b": 10.305, "c": 4.872, "beta": 132.5}, "sites": [["Nb", "4e", 0, 0.1314, 0.25], ["V", "4e", 0, 0.5975, 0.25], ["O", "8f", 0.199, 0.2905, 0.6786], ["O", "8f", 0.2384, 0.0357, 0.7364]], "relaxed_in": "r²SCAN+U (U = 1 eV on V)", "starting_structure": "a calculated one from the Materials Project"}, "values": {"neel_temperature_K": null, "mean_field_temperature_K": null, "curie_weiss_temperature_K": 9.5, "model_keeps_the_order": false, "magnon_bandwidth_meV": null, "mean_spins_with_what_they_induce_μB": {"V": 2.0}, "chief_couplings": [{"pair": "V–V", "distance_Å": 3.16, "neighbours": 2, "spins": "half opposed", "J_meV": 0.74}, {"pair": "V–V", "distance_Å": 3.98, "neighbours": 2, "spins": "parallel", "J_meV": 1.33}, {"pair": "V–V", "distance_Å": 4.88, "neighbours": 2, "spins": "opposed", "J_meV": -1.03}, {"pair": "V–V", "distance_Å": 4.88, "neighbours": 2, "spins": "parallel", "J_meV": 0.04}, {"pair": "V–V", "distance_Å": 5.64, "neighbours": 2, "spins": "half opposed", "J_meV": -0.35}, {"pair": "V–V", "distance_Å": 6.12, "neighbours": 2, "spins": "opposed", "J_meV": 0.68}, {"pair": "V–V", "distance_Å": 6.12, "neighbours": 4, "spins": "half opposed", "J_meV": 0.12}, {"pair": "V–V", "distance_Å": 6.28, "neighbours": 4, "spins": "half opposed", "J_meV": -0.03}, {"pair": "V–V", "distance_Å": 6.6, "neighbours": 2, "spins": "opposed", "J_meV": -0.36}]}, "ground_state": {"method": "r²SCAN+U", "program": "dft", "energy_above_hull_meV_per_atom": 78, "magnetic_order": "antiferromagnetic"}, "notes_on_the_results": {"notes": ["They are fitted to E = −Σ J e·e over pairs of unit vectors, so a positive J favours parallel spins. There are 9 couplings, out to 6.6 Å, which take in those of longer bonds. The fit has no separate term for 2 bonds within that reach, the shortest at 5.99 Å, so their couplings are either missing or taken in by others. The fit misses the energies by 0.01 meV per spin, where those energies span 5.7 meV per spin.", "All of one atom's couplings add up to: V +4.17 meV. In such a sum each counts as positive where it favours this order. In the model, parallel spins lie 0.86 meV per spin above this order, with the structure held.", "Cooled in UppASD, the model ends in a spiral or canted state, 0.10 meV per spin below this order. That gain is 4.5% of the cooled state's energy. In that state the V–V pairs at 3.16 Å that are opposed in this order have a mean cosine of +0.25, and the V–V pairs at 6.12 Å that are opposed in this order have a mean cosine of −0.46.", "In a classical Monte Carlo (UppASD) the cooled state orders at 8.6 K, against 17 K in mean field. Since that state isn't the collinear order that was calculated, neither of its temperatures is given as a value.", "The remaining notes are on the crystal's structure and ground state.", "The crystal lies 78 meV per atom above another structure of this formula, one from OQMD in space group C2/m."]}, "run_times": {"this_property": ["r²SCAN+U single point, 13 runs (24 atoms, spin-polarised): from 9 s (48 k-points) to 19 s (40 k-points) on 16 vCPUs (AMD EPYC), summing to 2.7 min.", "r²SCAN+U single point, 6 runs (spin-polarised): from 13 s (12 atoms, 75 k-points) to 35 s (24 atoms, 45 k-points) on 4 vCPUs (AMD EPYC), summing to 2.1 min.", "UppASD, classical Heisenberg Monte Carlo temperature scan with the model's ground state (4 spins and 44 couplings per cell, supercells of some thousands of spins): 26 s on 16 vCPUs (AMD EPYC).", "Together these used 59 vCPU-minutes."]}}